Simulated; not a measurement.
{"formula": "NaLa(SO4)2", "space_group": "P-1", "property": "vacancy", "of": {"defect": "S vacancy", "site": ["S", "2i", 0.3953, 0.8003, 0.8241], "charge": 0}, "method": {"name": "r²SCAN supercell, relaxed in a fixed cell", "program": "dft", "known_error": "In 25 pure metals the vacancy's energy was 0.3 eV from the measured one on average and up to 1.1 eV off, and five vacancies other than O's in compounds with a gap were 0.2 to 1.1 eV too low; no alloy or metallic compound was checked, and of magnetic compounds only two oxides, whose O vacancies were 0.3 and 0.9 eV too high."}, "notes": ["Those differ slightly, which adds to the error of any difference between the runs, and can by itself fail a check.", "It is in a supercell of 96 atoms that repeats every 10.8 Å.", "In the compound the chemical potential of S is at most its element's, and wherever it is lower, the vacancy costs less by as much.", "Only the neutral defect was calculated, though in a crystal with a gap a charged one may cost less.", "An element's sites are numbered in the order in which the structure lists them.", "The remaining notes are on the crystal's structure and ground state.", "The gap in r²SCAN is typically 20 to 30% too narrow, by our tests."], "caution": "The crystal's structure or ground state is in some doubt; see the notes after the results.", "structure": {"cell": {"a": 6.449, "b": 6.757, "c": 7.083, "alpha": 87.47, "beta": 88.37, "gamma": 77.68}, "sites": [["Na", "2i", 0.0812, 0.211, 0.1514], ["La", "2i", 0.3787, 0.2719, 0.6769], ["S", "2i", 0.1219, 0.7018, 0.3382], ["S", "2i", 0.3953, 0.8003, 0.8241], ["O", "2i", 0.013, 0.6224, 0.186], ["O", "2i", 0.0389, 0.2374, 0.5106], ["O", "2i", 0.2208, 0.8699, 0.2703], ["O", "2i", 0.2291, 0.9786, 0.8718], ["O", "2i", 0.3037, 0.542, 0.4087], ["O", "2i", 0.2965, 0.6273, 0.7967], ["O", "2i", 0.4398, 0.2515, 0.0313], ["O", "2i", 0.5019, 0.1365, 0.3548]], "relaxed_in": "r²SCAN", "starting_structure": "a calculated one from the Materials Project"}, "values": {"formation_energy_with_its_atom_put_in_its_element_eV": 8.59, "the_same_with_no_atom_moved_eV": 14.61, "element_as": "orthorhombic S₈ (space group Fddd)", "change_of_net_moment_muB": 2.0}, "ground_state": {"method": "r²SCAN", "program": "dft", "energy_above_hull_meV_per_atom": 0, "magnetic_order": "none"}, "notes_on_the_results": {"notes": ["Of the sites that DFT relaxed, the cheapest is S2.", "Relaxing moves the nearest atoms: 4 O by between 0.29 Å inwards and 0.34 Å outwards. That counts only the distance from the site, and the whole move is up to 2.60 Å. The distances that shorten by 0.4 Å or more, to under 3.6 Å, are 1 La–O from 4.75 to 2.42 Å, 1 O–O from 2.42 to 1.22 Å, 1 Na–O from 4.36 to 2.45 Å, 1 O–O from 2.36 to 1.43 Å, 1 Na–O from 4.09 to 3.54 Å, 1 O–S from 3.67 to 3.13 Å and 15 more, which may include new bonds.", "The crystal's gap in r²SCAN is 5.14 eV, and the vacancy leaves 2.0 electrons in it, about 0.8 eV above the valence band, and 2.0 electrons in it, about 1.5 eV above the valence band, and 1.0 empty states in it, about 2.7 eV above the valence band, and 1.0 empty states in it, about 3.1 eV above the valence band.", "One Na lies 6.9 Å away, about as far as the supercell reaches, yet its bond to one O, which is 6.0 Å from the defect, goes from 2.74 to 2.51 Å. So the distortion may be that of the defect and its copies together, and a lone one's may differ. A learned potential (PET-OMat) gave DFT its first guesses. It also pushed the atoms around this vacancy to look for other minima, and the lowest that it reached in that way led DFT to a higher form. 20 further starting structures for DFT had a new bond or two between the vacancy's anions, or one anion moved into the empty site. Those gave no clearly lower form. The lowest form with a new pair of O that had no moment was also relaxed with spin started on those atoms. That gave the lowest form. Such a starting structure might lower another site too. Such a search can miss a still lower form. Also relaxed: S2 from a pushed guess, 0.39 eV higher (its largest move is O's 2.43 Å, its shortest new contact is O–O at 1.28 Å and its highest filled level lies about 2.2 eV above the valence band); S1 from the undistorted crystal, 0.65 eV higher (its largest move is O's 0.95 Å, its shortest new contact is O–O at 1.32 Å and its highest filled level lies about 1.5 eV above the valence band); S2 from the undistorted crystal, 0.73 eV higher (its largest move is O's 1.92 Å, its shortest new contact is O–O at 1.31 Å and its highest filled level lies about 2.0 eV above the valence band); S2 from a starting structure with bonded anions, 0.85 eV higher; S1 from a starting structure with bonded anions, 0.99 eV higher; S1 from a pushed guess, 1.07 eV higher; S2 from a starting structure with an anion in the empty site, 1.10 eV higher; S1 from a starting structure with bonded anions, 1.13 eV higher; S1 from a starting structure with bonded anions, 1.14 eV higher; S2 from a starting structure with an anion in the empty site, 1.25 eV higher; S2 from a starting structure with an anion in the empty site, 1.36 eV higher; S1 from a starting structure with an anion in the empty site, 1.38 eV higher; and 4 more. Part of that comparison is only on the relaxation's coarser k-points.", "The remaining notes are on the crystal's structure and ground state.", "Learned potentials relaxed some other structures of this formula and put them higher, and DFT didn't calculate them, so one may still be lower."]}, "run_times": {"this_property": ["The learned potential PET-OMat, relaxations of a supercell with a vacancy (95 atoms, 2 defect positions): 6.3 min on 16 vCPUs (AMD EPYC).", "r²SCAN relaxation in a fixed cell, 31 runs (95 atoms, 8 k-points): from 50 s (9 steps) to 2.7 min (28 steps) on 16 vCPUs (AMD EPYC), summing to 49 min.", "r²SCAN single point, 55 runs: from 7 s (24 atoms, 72 k-points) to 77 s (95 atoms, 8 k-points, spin-polarised) on 16 vCPUs (AMD EPYC), summing to 41 min.", "r²SCAN single point (24 atoms, 32 k-points): 13 s on 4 vCPUs (AMD EPYC).", "r²SCAN single point, 5 runs (95 atoms, 8 k-points, spin-polarised): 2.9 to 3.9 min each on 16 vCPUs (AMD EPYC), summing to 17 min.", "r²SCAN relaxation in a fixed cell, 3 runs (8 k-points): from 71 s (96 atoms, 6 steps) to 5.0 min (95 atoms, spin-polarised, 10 steps) on 16 vCPUs (Intel Xeon), summing to 9.6 min.", "r²SCAN single point, 6 runs (95 atoms, 8 k-points, spin-polarised): 3.1 to 19 min each on 4 vCPUs (Intel Xeon), summing to 54 min.", "r²SCAN single point (95 atoms, 18 k-points, spin-polarised): 2.2 min on 16 vCPUs (Intel Xeon).", "Together these used 37 vCPU-hours.", "Its runs, timed or not, include those on the perfect crystal, but not any shared ones behind its element's energy."]}}